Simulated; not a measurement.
{"formula": "MgAl2O4", "space_group": "R3m", "property": "orbital make-up of the electronic states", "method": {"name": "r²SCAN, with Löwdin's projections of the states", "program": "our DFT code", "known_error": "In our tests on 61 crystals, our DFT code and VASP agreed within 0.05 eV on a centre and 1 point on a share nine times in ten, but another choice of orbitals often changes a share by 10 to 60% of itself, and typically moves a centre by 0.1 eV, or by 0.3 for an early metal's d and 0.7 for a metal's p."}, "notes": ["Our DFT code projects the states on free atoms' orbitals, made orthogonal by Löwdin's method, and our own script averages over energy, so counts and shares are approximate.", "A shell's centre is the mean energy of the middle 80% of its filled states, over all its element's atoms, and its marks are the means around their 10% and 90% points. Its count includes its share of the bonds, so a formally empty shell has one too.", "What a shell has below the lowest energy that is counted, as in the 2s bands of N, O and F, is left out, so its count can be short.", "Energies are from the valence-band top, and states are counted down to −12 eV. A shell may have gaps between its marks, so its centre is a mean and needn't be a level. Weight in a distant band can pull a mark far out, and the centre too.", "The shares of the highest filled and the lowest empty state are means over any states that are degenerate with them. Those within 0.3 eV can differ, since a flatter band nearby can outweigh that state.", "The remaining notes are on the crystal's structure and ground state.", "The gap in r²SCAN is typically 20 to 30% too narrow, by our tests."], "caution": "Some of these results are doubtful; see the notes after them.", "structure": {"cell": {"a": 5.714, "c": 56.018}, "sites": [["Mg", "3a", 0, 0, 0], ["Mg", "3a", 0, 0, 0.0605], ["Mg", "3a", 0, 0, 0.2493], ["Mg", "3a", 0, 0, 0.3112], ["Mg", "3a", 0, 0, 0.4044], ["Mg", "3a", 0, 0, 0.4989], ["Mg", "3a", 0, 0, 0.5618], ["Mg", "3a", 0, 0, 0.8117], ["Al", "3a", 0, 0, 0.1558], ["Al", "3a", 0, 0, 0.6554], ["Al", "3a", 0, 0, 0.7496], ["Al", "3a", 0, 0, 0.9056], ["Al", "9b", 0.1645, 0.8355, 0.1139], ["Al", "9b", 0.164, 0.836, 0.3634], ["Al", "9b", 0.1664, 0.8336, 0.8639], ["Al", "9b", 0.1666, 0.8334, 0.6139], ["O", "3a", 0, 0, 0.0961], ["O", "3a", 0, 0, 0.2145], ["O", "3a", 0, 0, 0.3453], ["O", "3a", 0, 0, 0.4635], ["O", "3a", 0, 0, 0.5962], ["O", "3a", 0, 0, 0.7174], ["O", "3a", 0, 0, 0.8463], ["O", "3a", 0, 0, 0.9648], ["O", "9b", 0.146, 0.854, 0.6774], ["O", "9b", 0.1484, 0.8516, 0.9274], ["O", "9b", 0.149, 0.851, 0.1774], ["O", "9b", 0.1631, 0.8369, 0.4282], ["O", "9b", 0.1795, 0.8205, 0.0481], ["O", "9b", 0.1849, 0.8151, 0.2999], ["O", "9b", 0.1848, 0.8152, 0.5501], ["O", "9b", 0.1857, 0.8143, 0.8004]], "relaxed_in": "r²SCAN", "starting_structure": "a calculated one from the Materials Project"}, "values": {"filled_shells": {"Al 3p": {"electrons_per_atom": 0.7, "centre_eV": -3.57, "lower_mark_eV": -5.0, "upper_mark_eV": -1.6}, "O 2p": {"electrons_per_atom": 5.3, "centre_eV": -2.45, "lower_mark_eV": -5.0, "upper_mark_eV": -0.7}}, "shares_within_0.3_eV_of_the_valence_band_top_percent": {"O 2p": 98, "Al 3p": 1, "the rest": 2}, "shares_within_0.3_eV_of_the_conduction_band_bottom_percent": {"O 2p": 4, "Al 3p": 3, "the rest": 93}, "shares_of_the_highest_filled_state_percent": {"O 2p": 98, "the rest": 1}, "shares_of_the_lowest_empty_state_percent": {"O 2p": 1, "Al 3p": 1, "the rest": 98}}, "ground_state": {"method": "r²SCAN", "program": "our DFT code", "energy_above_hull_meV_per_atom": 7, "magnetic_order": "none"}, "notes_on_the_results": {"notes": ["The rest of the states lies in shells that aren't named, such as most elements' outer s, or in no orbital, as between the atoms. At the conduction-band bottom it is so large that the named shells are a poor description. Most metals' empty p shells aren't projected on, so their neighbours' counts and shares take in part of that weight.", "The remaining notes are on the crystal's structure and ground state.", "The crystal lies 7 meV per atom above another structure of this formula, a measured one (COD 9005807) in space group Fd-3m."]}, "run_times": {"this_property": ["Our DFT code, r²SCAN single point with density of states (56 atoms, 5×5×5 k-mesh, 11×11×11 k-mesh for the density of states): 4.0 min on 16 vCPUs (AMD EPYC)."]}}